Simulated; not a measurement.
{"formula": "C19H18N2O", "space_group": "P-1", "property": "relaxed structure and formation energy", "method": {"name": "r²SCAN+rVV10", "program": "dft", "known_error": "On molecular and organic crystals with hydrogen in our tests, none with a Hubbard U, it put 14 formation energies 0.1 eV per atom below their measured enthalpies, and made volumes 5% too small, on average. Its competing phases and elements may have used any of our builds. Put on one zero, their energies agreed within 0.13 meV per atom in nine of ten, but about one magnetic run in fifty ended in another state."}, "notes": ["The hull is built from a list of measured and predicted phases of these elements, in the same method. Most of those were relaxed by a learned potential and then loosely by DFT, which in a few left the potential's cell as it was.", "The formation energy leaves out zero-point energy, which matters with so much hydrogen.", "The cohesive energy is relative to free atoms, and not to free molecules.", "An organic compound can lie far above the hull and still keep, since its bonds change only over high barriers.", "The groups are judged by their atoms' distances, and leave out bonds to metals.", "A label such as C1 counts that element's sites, in the structure's order.", "The formation energy is relative to graphite, H₂ molecules, O₂ molecules and N₂ molecules.", "Our list of phases has no other structure of this formula, so none was compared.", "In a crystal of molecules, the gap in r²SCAN+rVV10 was typically 35 to 45% narrower than by G₀W₀ in our tests."], "structure": {"cell": {"a": 7.336, "b": 9.917, "c": 10.587, "alpha": 88.03, "beta": 73.78, "gamma": 77.16}, "sites": [["C", "2i", 0.0085, 0.1827, 0.1035], ["C", "2i", 0.0376, 0.4581, 0.3313], ["C", "2i", 0.079, 0.2901, 0.0104], ["C", "2i", 0.1388, 0.33, 0.3699], ["C", "2i", 0.1442, 0.5488, 0.2549], ["C", "2i", 0.1475, 0.7315, 0.521], ["C", "2i", 0.1681, 0.5133, 0.6282], ["C", "2i", 0.1871, 1.001, 0.7402], ["C", "2i", 0.2477, 0.9373, 0.8459], ["C", "2i", 0.246, 0.8311, 0.4402], ["C", "2i", 0.2597, 0.608, 0.5558], ["C", "2i", 0.2956, 0.0851, 0.6595], ["C", "2i", 0.3444, 0.2987, 0.3298], ["C", "2i", 0.3448, 0.5152, 0.214], ["C", "2i", 0.4176, 0.9591, 0.8691], ["C", "2i", 0.4431, 0.3879, 0.2526], ["C", "2i", 0.4608, 0.6101, 0.1329], ["C", "2i", 0.4693, 0.1036, 0.6792], ["C", "2i", 0.4722, 0.9598, 0.2136], ["H", "2i", 0.0386, 0.6191, 0.9856], ["H", "2i", 0.0411, 0.7774, 0.7946], ["H", "2i", 0.065, 0.6466, 0.228], ["H", "2i", 0.056, 0.9864, 0.7202], ["H", "2i", 0.1373, 0.2485, 0.9094], ["H", "2i", 0.1245, 0.0897, 0.0963], ["H", "2i", 0.1521, 0.9247, 0.4154], ["H", "2i", 0.1944, 0.3227, 0.0395], ["H", "2i", 0.2511, 0.4164, 0.654], ["H", "2i", 0.2466, 0.1353, 0.5784], ["H", "2i", 0.3721, 0.6881, 0.0863], ["H", "2i", 0.3411, 0.9427, 0.1944], ["H", "2i", 0.421, 0.203, 0.3612], ["H", "2i", 0.4161, 0.5936, 0.5238], ["H", "2i", 0.3991, 0.6387, 0.7801], ["H", "2i", 0.4632, 0.9084, 0.9511], ["H", "2i", 0.417, 0.4479, 0.9439], ["H", "2i", 0.5222, 0.6637, 0.1939], ["O", "2i", 0.1515, 0.8534, 0.9299], ["N", "2i", 0.0454, 0.2373, 0.4431], ["N", "2i", 0.4319, 0.8085, 0.4046]], "relaxed_in": "r²SCAN+rVV10", "before_relaxation": {"source": "a measured one from the Crystallography Open Database", "space_group": "P-1", "cell": {"a": 7.413, "b": 10.198, "c": 10.897, "alpha": 85.97, "beta": 74.9, "gamma": 78.47}, "sites": [["C", "2i", 0.0088, 0.1856, 0.1042], ["C", "2i", 0.028, 0.4564, 0.3375], ["C", "2i", 0.0782, 0.288, 0.0105], ["C", "2i", 0.1224, 0.3306, 0.3722], ["C", "2i", 0.1355, 0.5467, 0.2629], ["C", "2i", 0.1596, 0.7303, 0.5182], ["C", "2i", 0.1729, 0.5154, 0.6203], ["C", "2i", 0.19, 0.9976, 0.7387], ["C", "2i", 0.2494, 0.9326, 0.8402], ["C", "2i", 0.2584, 0.8295, 0.4389], ["C", "2i", 0.2639, 0.6079, 0.5506], ["C", "2i", 0.2945, 0.0834, 0.6613], ["C", "2i", 0.3233, 0.2986, 0.3302], ["C", "2i", 0.3291, 0.5137, 0.2212], ["C", "2i", 0.4172, 0.9541, 0.8638], ["C", "2i", 0.4202, 0.388, 0.2559], ["C", "2i", 0.4439, 0.6101, 0.1412], ["C", "2i", 0.4643, 0.1028, 0.6818], ["C", "2i", 0.4768, 0.9626, 0.2154], ["H", "2i", 0.021, 0.634, 0.984], ["H", "2i", 0.031, 0.784, 0.805], ["H", "2i", 0.066, 0.637, 0.2388], ["H", "2i", 0.081, 0.981, 0.72], ["H", "2i", 0.108, 0.259, 0.923], ["H", "2i", 0.109, 0.097, 0.102], ["H", "2i", 0.182, 0.917, 0.4193], ["H", "2i", 0.183, 0.315, 0.025], ["H", "2i", 0.241, 0.428, 0.6419], ["H", "2i", 0.249, 0.131, 0.588], ["H", "2i", 0.363, 0.688, 0.108], ["H", "2i", 0.365, 0.943, 0.195], ["H", "2i", 0.386, 0.207, 0.3563], ["H", "2i", 0.398, 0.598, 0.517], ["H", "2i", 0.448, 0.638, 0.776], ["H", "2i", 0.454, 0.9078, 0.9375], ["H", "2i", 0.469, 0.428, 0.926], ["H", "2i", 0.497, 0.649, 0.192], ["O", "2i", 0.1564, 0.8462, 0.9226], ["N", "2i", 0.0285, 0.2376, 0.4447], ["N", "2i", 0.4383, 0.8057, 0.3999]]}}, "values": {"formation_energy_eV_per_atom": -0.057, "energy_above_hull_meV_per_atom": 178, "cohesive_energy_eV_per_atom": 5.08, "band_gap_eV": 2.32, "gap_is_direct": false, "least_direct_gap_eV": 2.35, "density_g_per_cm3": 1.34, "volume_Å3_per_atom": 9.01, "magnetic_order": "none", "covalent_groups_of_non_metals_per_formula_unit": {"C19H18N2O": 1}, "dimensions_of_bonding": 0, "is_polar": false, "nearest_neighbours_Å": {"C–H": 1.08, "C–N": 1.28, "C–O": 1.36, "C–C": 1.37}, "neighbours": {"C1": "2 H at 1.09 and 1.10 Å (108° apart), 1 O at 1.43 Å and 1 C at 1.50 Å (O–C–C 109°)", "C2 and C14": "3 C at 1.38 to 1.50 Å", "C3 and C17": "3 H at 1.09 Å and 1 C at 1.50 Å", "C4, C6 and C18": "1 N at 1.33 to 1.39 Å and 2 C at 1.40 to 1.46 Å", "C5, C7, C8, C11, C12, C13, C15, C16 and C19": "1 H at 1.08 to 1.09 Å and 2 C at 1.37 to 1.42 Å (C–C–C 119 to 122°)", "C9": "1 O at 1.36 Å and 2 C at 1.40 Å", "C10": "1 H at 1.10 Å, 1 N at 1.28 Å and 1 C at 1.46 Å (N–C–C 120°)", "H1, H2, H3, H4, H5, H6, H7, H8, H9, H10, H11, H12, H13, H14, H15, H16, H17 and H18": "1 C at 1.08 to 1.10 Å", "O": "2 C at 1.36 and 1.43 Å (116° apart)", "N1 and N2": "2 C at 1.28 to 1.39 Å (118 to 122° apart)"}, "lowest_mixture_of_other_formulas": [{"formula": "C", "share_of_atoms": 0.412}, {"formula": "CH4", "space_group": "I-43m", "share_of_atoms": 0.312, "formation_energy_eV_per_atom": -0.258, "structure_is_from": "the Materials Project"}, {"formula": "NH3·H2O", "space_group": "Pbca", "share_of_atoms": 0.175, "formation_energy_eV_per_atom": -0.675}, {"formula": "NH3", "space_group": "P2_13", "share_of_atoms": 0.1, "formation_energy_eV_per_atom": -0.365, "structure_is_from": "the Materials Project"}], "energy_above_that_mixture_meV_per_atom": 178}, "measured": ["Measured at an unlisted temperature: a = 7.413 Å, b = 10.198 Å, c = 10.897 Å, α = 85.97°, β = 74.90° and γ = 78.47° (Acta Crystallographica C, 1999; COD 2009024). The relaxed volume is 7.5% smaller. In the measured cell, the relaxed fractional coordinates put every atom but H within 0.17 Å of its measured place, and every H within 0.41 Å. A measured place of H is often rough, above all where it was found with X-rays, which hardly see H and put it too near the atom that it is bonded to."], "notes_on_the_results": {"notes": ["DFT reaches this structure both by itself and after a learned potential has taken the relaxation's first steps. No distortion of lower symmetry was looked for, except any that an order of spins or orbitals brings, so the crystal may be unstable against one.", "Its volume ends 8% smaller than in the measured structure from which it began. The calculation leaves out thermal and zero-point expansion.", "The strongest bonds, judged by their lengths, form separate C₁₉H₁₈ON₂ groups, and the shortest contact between those is H–H at 1.98 Å. Between atoms other than H it is C–C at 3.22 Å.", "No moments survive from a start with parallel spins.", "The band gap is indirect, from a point near k = (0.37, 0.19, 0.05) to Γ. The least direct gap lies at the zone-boundary point k = (0.5, 0.5, 0.5). Here k is in the reciprocal axes of the conventional cell."]}, "run_times": {"relaxation_and_ground_state": ["The learned potential PET-MAD, first guess at the structure, which DFT may not use (80 atoms): 74 s on 4 vCPUs (AMD EPYC).", "r²SCAN+rVV10 single point, 2 runs (80 atoms, 12 k-points, spin-polarised): 34 to 35 s each on 16 vCPUs (Intel Xeon).", "r²SCAN+rVV10 relaxation, 4 runs (80 atoms): from 14 s (12 k-points, 2 steps) to 76 s (12 k-points, 15 steps) on 16 vCPUs (Intel Xeon), summing to 2.9 min.", "r²SCAN+rVV10 single point with band energies, 3 runs (80 atoms, 12 k-points): from 19 s (bands at 15 k-points) to 64 s (bands at 95 k-points) on 16 vCPUs (Intel Xeon), summing to 2.4 min.", "Together these used 1.8 vCPU-hours."]}}